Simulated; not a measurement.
{"fragment": "Ru(PF3)2", "formula": "RuP2F6", "face": "Ru(0001)", "about": "Part of a network of reactions for the thermal atomic layer deposition of Ru on itself. The slab was cut from the crystal at rev-vdW-DF2's lattice (a = 2.711, c = 4.276 Å), and is 6.4 Å thick, with its lowest 50% of atoms held. In rev-vdW-DF2's tests of this slab with Cl, CO and an adatom, a finer k-mesh than the energies' moved an energy of adsorption by up to 0.01 eV (0.5%), a wider cell (where the site was the same) by 0.01 eV (0.6%), and more held layers by 0.07 eV (3.3%), where the percentages are of those energies' mean size.", "method": "Plane-wave PAW DFT. rev-vdW-DF2 made the structures and vibrations, from starts that learned potentials proposed, and r²SCAN+rVV10, optB88-vdW and RPBE are single points on those structures. optB88-vdW is close kin to rev-vdW-DF2, so their agreement shows little, and RPBE has no dispersion, so it binds large fragments too weakly. A star marks what is adsorbed. Each fragment is alone in its cell on a clean face, where a film that grows is crowded and rough. Energies are electronic, with no zero-point energy unless they say so. The slab is Ru64, with its lowest 32 atoms held, in a cell of 1.02 nm² by 25 Å, with a dipole correction. Its k-mesh is 2×2 shifted for structures and 3×3 shifted for energies, which are extrapolated from a Gaussian smearing of 0.2 eV. Each energy had a search for lower electronic states. rev-vdW-DF2's also tested for a magnet, and the other methods have spin only where it found one. Free molecules and solids were relaxed in rev-vdW-DF2 too, in cells and meshes of their own, and each method has one cutoff for them and the slab. Atoms count as bonded within 1.22 times the sum of their covalent radii plus 0.1 Å, and hollows of different stacking aren't told apart. Wavenumbers are with the slab held still, so by the reduced mass the stretch of a bond to one of its atoms is too low, by up to about half where that atom is much the lighter.", "search": "The learned potential PET-MAD relaxed 112 starts, which were made by docking it at random sites. It then tried 96 changes to the lowest. Another learned potential relaxed 144 more starts. DFT relaxed 5 of the proposed structures.", "known_errors": ["Against 9 binding energies of H, O and small molecules on Ru, Rh and Ir, derived from measurements, the mean absolute error was 0.33 eV (29% of the mean size) in rev-vdW-DF2, 0.49 (43%) in r²SCAN+rVV10, 0.33 (29%) in optB88-vdW and 0.29 (25%) in RPBE. In rev-vdW-DF2, all of them were too strong. RPBE's error is mostly that of NH₃ and two alkanes, which it binds too weakly or not at all. In rev-vdW-DF2, 7 differences between them of over 0.2 eV (0.61 on average) were 25% off, and 100% had the right sign. So rev-vdW-DF2 missed our pass mark (0.2 eV and 25%, with differences under 50% off and 85% right in sign). Trends between faces are barely tested. No measured case had a halogen, a precursor or a large ligand, or was on Mo or a compound.", "In all 26 whole reactions that were checked against tabulated enthalpies (of metal halides, carbonyls and RuO₄), all four methods put the way from the gaseous precursor to the film too far uphill, by a mean 1.6 to 1.9 eV a molecule (47% to 57% of the mean size). Their spread doesn't show this error, and how it's shared among the steps is unknown.", "A random 75 early fragments were searched again, about three times as hard and from another seed. In rev-vdW-DF2 that found a state over 0.1 eV lower (3% of a mean formation energy) in 6 of them, by at most 0.8 eV. The larger ones among them had had about 50 to 65 starts on PET-MAD, where later ones have 112."], "first_starts_that_became_something_else_on_PET-MAD": {"Ru(PF2)(PF3)* + F*": 23, "Ru(PF2)F(PF3)*": 19, "Ru(PF3)* + PF2* + F*": 3, "Ru(PF3)* + PF3*": 2, "others": 7}, "formation_energy_eV": {"reaction": "Ru(solid) + 6 HF(g) + 2 PH3(g) → Ru(PF3)2* + 6 H2(g)", "rev-vdW-DF2": -4.45, "r²SCAN+rVV10": -5.29, "optB88-vdW": -4.8, "RPBE": -2.56, "range": "2.73 eV, 64% of their mean size (0.84 eV without RPBE)", "signs": "agree"}, "in_rev-vdW-DF2": {"bonded": "Ru to 4 Ru; P to 1 Ru", "bonds_to_the_slab_Å": {"Ru1–Ru(s)": [2.4, 2.4, 2.8, 3.04], "P7–Ru(s)": [2.17]}, "own_bonds_Å": {"Ru1–P3": 2.21, "F2–P3": 1.58, "P3–F4": 1.59, "P3–F5": 1.58, "F6–P7": 1.58, "P7–F8": 1.58, "Ru1–F9": 2.37, "P7–F9": 1.66}, "bader_charge_e": -0.15, "bader_charges_e": {"Ru1": 0.11, "F2": -0.81, "P3": 2.32, "F4": -0.78, "F5": -0.81, "F6": -0.8, "P7": 2.19, "F8": -0.8, "F9": -0.78}, "work_function_eV": {"clean": 5.3, "with_it": 5.37}, "d_band_centre_of_the_bonded_atoms_when_clean_eV": -1.46, "largest_move_of_a_slab_atom_Å": 0.23, "wavenumbers_cm-1": "19 24 38 41 43 68 84 118 130 177 185 196 205 234 255 319 336 349 356 481 492 616 780 792 799 812 819", "poses_and_their_eV_above_it_on_the_structures_mesh": [["Ru to 4 Ru; P to 1 Ru", 0.0], ["Ru to 3 Ru", 0.15]], "structure_Å": "Ru1 0.00 0.00 1.87; F2 -1.86 -2.50 3.11; P3 -1.60 -0.95 3.06; F4 -1.30 -0.78 4.62; F5 -3.09 -0.43 3.12; F6 2.67 2.92 3.07; P7 2.61 1.51 2.35; F8 3.88 0.88 3.06; F9 1.54 0.87 3.45; Ru(s) -1.85 -1.06 0.05; Ru(s) -0.55 1.44 0.02; Ru(s) 0.96 -1.19 0.02; Ru(s) 2.22 1.29 0.23"}, "notes_on_the_results": {"doubts": ["It has a ligand that touches its Ru only by another atom than the usual P, which is 3.06 Å away."]}, "run_times": ["a search for a fragment's poses with the learned potential PET-MAD (73 atoms): 627 s on 16 vCPUs (AMD EPYC).", "relaxations with a learned potential, and not DFT (73 atoms): 18 s on one shared H100.", "rev-vdW-DF2 relaxation of a slab, 6 runs (64 to 73 atoms): 29 to 445 s each on 16 vCPUs (AMD EPYC).", "rev-vdW-DF2 single point on a slab, with a search for lower electronic states, 3 runs (64 to 73 atoms): 18 to 541 s each on 16 vCPUs (AMD EPYC).", "r²SCAN+rVV10 single point on a slab, with a search for lower electronic states, 2 runs (64 to 73 atoms): 115 to 198 s each on 16 vCPUs (AMD EPYC).", "optB88-vdW single point on a slab, with a search for lower electronic states, 2 runs (64 to 73 atoms): 35 to 104 s each on 16 vCPUs (AMD EPYC).", "RPBE single point on a slab, with a search for lower electronic states, 2 runs (64 to 73 atoms): 31 to 68 s each on 16 vCPUs (AMD EPYC).", "rev-vdW-DF2 force constants of an adsorbate by finite differences in the DFT code, 2 runs (73 atoms): 443 to 691 s each on 16 vCPUs (AMD EPYC)."]}